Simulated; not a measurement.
{"formula": "Cs2MoO2F4", "space_group": "Cmc2_1", "property": "refractive index and optical absorption", "method": {"name": "r²SCAN by independent particles, moved to HSE06's gap, without excitons, local fields, phonons or spin–orbit coupling", "program": "dft", "known_error": "In our tests on 54 crystals with direct gaps over 1.2 eV, it missed the refractive index measured below the gap by 3% on average, while Abbe numbers were about a quarter too high, and absorption near the edge was often only half the measured."}, "notes": ["The onsets share the error of HSE06's gap. In our tests on 35 oxides of early transition metals to which it gave over 4 eV, HSE06's gap was always wider than the measured one, mostly an edge of absorption, by 1.0 eV on average.", "Coordinates of k are in the reciprocal axes of the conventional cell.", "The remaining notes are on the crystal's structure and ground state.", "In a wide-gap oxide of Ti, V, Nb, Ta, Mo or W, the gap in r²SCAN is typically 0 to 15% below the measured edge of absorption, by our tests."], "values": {"refractive_index_at_long_wavelengths": 1.68, "electronic_permittivity": 2.84, "refractive_index_at_589_nm": 1.71, "refractive_index_at_589_nm_by_polarisation": {"along a": 1.81, "along b": 1.61, "along c": 1.7}, "birefringence_at_long_wavelengths": 0.176, "birefringence_at_589_nm": 0.194, "abbe_number": 40, "onset_of_direct_absorption_at_1_per_μm_eV": 5.52, "onset_above_band_gap_eV": 0.25, "onset_of_direct_absorption_at_10_per_μm_eV": 6.07, "direct_absorption_at_589_nm_per_μm": 0, "efficiency_of_an_ideal_solar_cell_0.5_μm_thick_by_direct_absorption_percent": 0.0}, "structure": {"cell": {"a": 6.25, "b": 14.85, "c": 7.375}, "sites": [["Cs", "4a", 0, 0.0487, 0], ["Cs", "4a", 0, 0.2729, 0.4956], ["Mo", "4a", 0, 0.386, 0.9814], ["O", "8b", 0.2144, 0.3821, 0.835], ["F", "4a", 0, 0.2558, 0.0235], ["F", "4a", 0, 0.4873, 0.5218], ["F", "8b", 0.2118, 0.3829, 0.1938]], "relaxed_in": "r²SCAN", "starting_structure": "a guess, made by putting other elements into another crystal's structure, and relaxing or resizing it with learned potentials"}, "ground_state": {"method": "r²SCAN", "program": "dft", "energy_above_hull_meV_per_atom": 0, "magnetic_order": "none"}, "notes_on_the_results": {"notes": ["Every transition is moved up by 1.25 eV, which makes the least direct gap 5.28 eV, as in HSE06. That is also its band gap, to within 0.02 eV.", "The transition across r²SCAN's least direct gap, at a point near k = (0, 1, 0.41), is forbidden or nearly so: its Kane energy 2|p|²/m is under 0.01 eV. The first transition at that point whose mean Kane energy is 1 eV or more lies 0.80 eV higher.", "Some polarisation reaches 1 per μm at 5.32 eV, and each has done so by 5.51 eV. But they don't all reach it at once until 6.09 eV. By axis, it is first reached at 5.32 eV along a, 5.34 eV along b and 5.51 eV along c.", "Up to 12 eV, the mean ε₂, smoothed by 0.1 eV, has peaks of 4.4 at 6.6 eV, 2.5 at 7.5 eV, 1.7 at 9.5 eV and 4.4 at 11.3 eV."]}, "run_times": {"this_property": ["HSE06 single point with band energies (18 atoms, 3×3×3 k-mesh, bands at 7 k-points): 15 s on 16 vCPUs (AMD EPYC).", "r²SCAN single point with independent-particle optics (18 atoms, 48 k-points, 149 bands, k·p interpolation between the k-points): 1.9 min on 4 vCPUs (Intel Xeon).", "r²SCAN single point with independent-particle optics (18 atoms, 48 k-points, 1 k-point for the optics, 46 empty bands): 60 s on 4 vCPUs (Intel Xeon).", "Together these used 15 vCPU-minutes."]}}